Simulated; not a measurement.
{"formula": "K2CdCr2O8·2H2O", "space_group": "P-1", "property": "surface energy and band edges", "of": {"face": "(1 1 0)", "termination": "O, with O at 0.21 Å and H at 0.46 Å beneath it as cut"}, "method": {"name": "r²SCAN on a slab, with HSE06 for the band edges that are marked so", "program": "dft", "known_error": "In our tests on ten faces, ionisation energies were on average 0.4 eV off in HSE06 and 0.8 in r²SCAN, and up to 1.1 and 1.7 too low (MgO), and seven faces' affinities 0.3 and 0.4 eV off on average, and up to 0.9 and 1.2; the surface energy is untested."}, "notes": ["The cut breaks 5.3 K–O (2.75 to 2.79 Å) and 2.6 Cd–O (2.30 Å) bonds per nm², besides 5.3 H···O (1.69 to 1.70 Å) hydrogen bonds, for the two new faces together.", "The slab is bare and stoichiometric. A learned potential (PET-OMat) chose its cut and starting positions, from which r²SCAN relaxed it, with its middle held. A reconstruction may have been missed.", "The remaining notes are on the crystal's structure and ground state.", "In a chromate or an alkali metal's vanadate, the gap in r²SCAN can be too wide, as four were by 15 to 23% in our tests."], "caution": "Some of these results are doubtful; see the notes after them.", "structure": {"cell": {"a": 5.906, "b": 6.417, "c": 7.573, "alpha": 109.42, "beta": 96.54, "gamma": 109.66}, "sites": [["K", "2i", 0.3532, 0.7043, 0.241], ["Cd", "1a", 0, 0, 0], ["Cr", "2i", 0.3234, 0.6531, 0.7595], ["O", "2i", 0.0681, 0.9727, 0.2895], ["O", "2i", 0.1101, 0.6805, 0.8799], ["O", "2i", 0.2395, 0.366, 0.6202], ["O", "2i", 0.355, 0.8118, 0.6314], ["O", "2i", 0.4103, 0.26, 0.0829], ["H", "2i", 0.0621, 0.1474, 0.6832], ["H", "2i", 0.1254, 0.1276, 0.4016]], "relaxed_in": "r²SCAN", "starting_structure": "a calculated one from the Open Quantum Materials Database", "slab": {"atoms": 114, "thickness_A": 19.6, "surface_cell": {"a": 7.57, "b": 10.08, "gamma": 81.7}}}, "values": {"surface_energy_J_per_m2": 0.29, "ionisation_energy_eV": 7.34, "electron_affinity_eV": 4.33, "ionisation_energy_hse06_eV": 8.08, "electron_affinity_hse06_eV": 3.93, "gap_at_face_eV": 3.01, "tensile_surface_stress_averaged_over_directions_N_per_m": 0.4, "outer_atoms_move_out_from_slab_middle_A": {"O": 0.03}}, "ground_state": {"method": "r²SCAN", "program": "dft", "energy_above_hull_meV_per_atom": 0, "magnetic_order": "none"}, "notes_on_the_results": {"notes": ["Relaxing moves H atoms by up to 1.3 Å, so the values are of a face that has rearranged, and may no longer end as it was cut."]}, "run_times": {"this_property": ["The learned potential PET-OMat, first guess at the structure, which DFT may not use (19 atoms): 14 s on 4 vCPUs (AMD EPYC).", "The learned potential PET-OMat, screening and relaxations of candidate slabs, 3 runs (at most 128 atoms): from 1.9 min (1 face) to 16 min (17 faces) on 16 vCPUs, summing to 20 min.", "r²SCAN relaxation in a fixed cell, 6 runs (cell with vacuum): from 27 s (57 atoms, 6 k-points, 7 steps) to 82 s (114 atoms, 6 k-points, 6 steps) on 16 vCPUs (Intel Xeon), summing to 4.2 min.", "r²SCAN single point, 8 runs (cell with vacuum): from 19 s (38 atoms, 6 k-points) to 86 s (114 atoms, 6 k-points) on 16 vCPUs (Intel Xeon), summing to 4.5 min.", "r²SCAN single point, 4 runs: from 16 s (19 atoms, 48 k-points) to 31 s (38 atoms, 6 k-points, cell with vacuum) on 4 vCPUs (Intel Xeon), summing to 88 s.", "r²SCAN single point with band energies, 3 runs (cell with vacuum): from 27 s (57 atoms, 16 k-points, bands at 29 k-points) to 1.7 min (114 atoms, 6 k-points, bands at 17 k-points) on 16 vCPUs, summing to 3.0 min.", "r²SCAN single point with band energies, 2 runs (19 atoms, bands at 1 k-point): 11 s (24 k-points) and 12 s (36 k-points) on 4 vCPUs (Intel Xeon).", "HSE06 single point with band energies (19 atoms, 24 k-points, bands at 3 k-points): 32 s on 16 vCPUs (Intel Xeon).", "HSE06 single point, 3 runs (cell with vacuum): from 25 s (38 atoms, 6 k-points) to 99 s (76 atoms, 4 k-points) on 16 vCPUs, summing to 2.7 min.", "Together these used 9.4 vCPU-hours.", "These runs were for 3 cuts of its faces together."]}}